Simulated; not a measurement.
{"formula": "Rb2PdI2Cl4", "space_group": "I4/mmm", "property": "electric field gradients and quadrupole couplings", "method": {"name": "r²SCAN+rVV10", "program": "dft", "known_error": "In our tests on 74 crystals, 83 quadrupole couplings of various elements lay typically 10% from the measured ones, and within 25% four times in five, though small ones can be far off."}, "notes": ["The gradients are for atoms at rest. Vzz is the tensor's principal value of largest size. A coupling is the size of eQVzz/h, for the isotope's tabulated quadrupole moment Q (Stone, IAEA, INDC(NDS)-0833, 2021).", "Spin–orbit coupling is left out, which can move the gradients at and beside I. In our tests it moved some heavy elements' by next to nothing, and Bi's in Bi₂Se₃ by over half.", "The remaining notes are on the crystal's structure and ground state.", "With spin–orbit coupling a gap in r²SCAN+rVV10 is usually too narrow, so it needn't be nearer the real one than the gap without."], "caution": "The crystal's structure or ground state is in some doubt; see the notes after the results.", "structure": {"cell": {"a": 7.926, "c": 8.731}, "sites": [["Rb", "4d", 0, 0.5, 0.25], ["Pd", "2a", 0, 0, 0], ["I", "4e", 0, 0, 0.337], ["Cl", "8h", 0.2063, 0.2063, 0]], "relaxed_in": "r²SCAN+rVV10", "starting_structure": "a calculated one from the Open Quantum Materials Database"}, "values": {"sites": {"Rb": {"Vzz_1e21_V_per_m2": 1.45, "asymmetry": 0.0, "isotope": "87Rb", "quadrupole_coupling_size_MHz": 4.69, "highest_NQR_line_MHz": 2.34}, "Pd": {"Vzz_1e21_V_per_m2": null}, "I": {"Vzz_1e21_V_per_m2": 120, "asymmetry": 0.0, "isotope": "127I", "quadrupole_coupling_size_MHz": 2000, "highest_NQR_line_MHz": 600}, "Cl": {"Vzz_1e21_V_per_m2": 19.4, "asymmetry": 0.01, "Vzz_axis": "at right angles to c (towards a neighbouring Pd)", "isotope": "35Cl", "quadrupole_coupling_size_MHz": 38.4, "highest_NQR_line_MHz": 19.2}}}, "ground_state": {"method": "r²SCAN+rVV10", "program": "dft", "energy_above_hull_meV_per_atom": 4, "magnetic_order": "none"}, "notes_on_the_results": {"notes": ["In 10²¹ V/m², Vzz comes out as −4.16 (asymmetry 0.00) at Pd. That isn't given as a value, since it's what is left of large parts that cancel, on which our codes have disagreed.", "Among the atoms of Cl, Vzz lies along 2 different directions.", "By Löwdin's projections, Cl's p orbital along the axis of Vzz holds 1.61 electrons, and the two across it 1.96 each on average. These counts move charge from anions to cations, so they compare only between sites with like neighbours, and to about 0.03 electron. In our tests such counts followed large changes of a gradient, but not always those of about 10%.", "The remaining notes are on the crystal's structure and ground state.", "In our tests on compounds of Rh, Ir, Pd, Pt or Au with oxygen or a halogen, so narrow a gap in r²SCAN+rVV10 was typically 45 to 65% narrower than HSE06's, which may itself be too wide."]}, "run_times": {"this_property": ["r²SCAN+rVV10 single point with electric field gradients (9 atoms, 192 k-points): 21 s on 4 vCPUs (Intel Xeon).", "r²SCAN+rVV10 single point (9 atoms, 192 k-points): 28 s on 4 vCPUs (Intel Xeon).", "Together these used 3.3 vCPU-minutes."]}}